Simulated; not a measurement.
{"formula": "PrPt", "space_group": "Pnma", "property": "relaxed structure and ground state", "method": {"name": "vdW-DF2", "program": "VASP 6.6.1", "in_general": "The crystal is relaxed with density functional theory in VASP, a plane-wave PAW code, using vdW-DF2, a nonlocal van der Waals functional, with spin. DFT starts from a learned potential's guess (PET-MAD or PET-OMat) where that lies near the starting structure, and from the starting structure too where the guess goes far. A few collinear magnetic orders are tried wherever a moment survives, and the relaxation keeps the starting symmetry unless such an order lowers it. All this is at 0 K, for perfectly ordered crystals, without zero-point energy, spin–orbit coupling or a Hubbard U. VASP gives the energies, forces and stresses, and our own optimiser moves the atoms and the cell, with the stress corrected for the finite cutoff.", "caveats": ["Holding 4f in the core can leave false steps in formation energy against La and Lu, which keep it in the valence. We haven't measured them in vdW-DF2. A frozen 4f shell overstates the lanthanides' contraction. In our r²SCAN tests against measured cells, insulators' volumes were typically 2% too large with Pr or Nd and 1 to 2% too small with Dy to Tm, against 0.5% too large with Y, La or Lu.", "Our PAW files hold the 4f electrons of Pr in the core, as those of a trivalent ion, so its 4f moments and levels are left out unless a method treats that shell by name."]}, "notes": ["Pr is calculated as trivalent, with its 4f electrons held in the core, so their moment and levels are left out.", "Holding 4f in the core can leave false steps in formation energy against La and Lu, which keep it in the valence. We haven't measured them in vdW-DF2. A frozen 4f shell overstates the lanthanides' contraction. In our r²SCAN tests against measured cells, insulators' volumes were typically 2% too large with Pr or Nd and 1 to 2% too small with Dy to Tm, against 0.5% too large with Y, La or Lu."], "structure": {"cell": {"a": 7.682, "b": 4.751, "c": 5.966}, "sites": [["Pr", "4c", 0.1837, 0.25, 0.1484], ["Pt", "4c", 0.0507, 0.25, 0.6668]], "relaxed_in": "vdW-DF2", "starting_structure": "a calculated one from the Materials Project", "before_relaxation": {"space_group": "Pnma", "cell": {"a": 7.418, "b": 4.619, "c": 5.744}, "sites": [["Pr", "4c", 0.1831, 0.25, 0.1381], ["Pt", "4c", 0.0444, 0.25, 0.6525]]}}, "values": {"volume_Å3_per_atom": 27.22, "density_g_per_cm3": 10.25, "formation_energy_eV_per_atom": -1.339, "band_gap_eV": 0.0, "magnetic_order_without_4f_moments": "none"}, "notes_on_the_results": {"notes": ["Relaxed PrPt: space group Pnma, 8 atoms in the primitive cell, 27.22 Å³ per atom, 10.25 g/cm³", "Neighbours: Pr has 7 Pt at 3.05 to 3.39 Å and 8 Pr (4 at 3.95, 2 at 4.03 and 2 at 4.09 Å). Pt has 7 Pr at 3.05 to 3.39 Å and 2 Pt at 3.20 Å.", "Formation energy: −1.339 eV per atom, from double hcp Pr (space group P6_3/mmc) and fcc Pt (space group Fm-3m).", "Magnetism: no moments. No lower state came from starting with parallel or opposed spins. Pr's 4f moment is left out, since its 4f electrons are held in the core.", "Band gap (vdW-DF2): none, so it is a metal. The density of states at the Fermi level, averaged over about 0.1 eV, is 0.62 per eV per atom."]}, "run_times": {"this_calculation": ["VASP, vdW-DF2 single point, 10 runs (8 atoms): from 60 s (120 k-points, light settings) to 2.7 min (120 k-points, spin-polarised, light settings) on 16 vCPUs, summing to 20 min.", "The learned potential PET-OMat, finite-difference Hessian to precondition DFT's relaxation, 2 runs (8 atoms): 11 s each on 4 vCPUs.", "VASP, vdW-DF2 relaxation, 2 runs (8 atoms): 8.0 min (90 k-points, 6 steps) and 8.2 min (224 k-points, 5 steps) on 16 vCPUs (AMD EPYC).", "VASP, vdW-DF2 single point with band energies (8 atoms, 200 k-points, bands at 116 k-points): 2.9 min on 16 vCPUs (AMD EPYC).", "Together these used 10 vCPU-hours."]}}